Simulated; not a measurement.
{"material": "amorphous SiO₂/largely crystalline HfO₂ with an oxide layer of 50% Ba and 50% Ta", "family": "dipole layers between amorphous silica and largely crystalline hafnia", "design": {"dopant": "Ta", "codopant": "Ba", "share": 50}, "added_cations_1e14_per_cm2": {"Ba": 3.63, "Ta": 3.63}, "method": "Learned potentials made this structure. NEP89 quenched the two films, and PET-MAD relaxed them, and then, with every mass set to 25 u, melted the middle of the stack at 5000 K, held it at 3200 K for 4.5 ps, cooled it to 1400 K in 9 ps and then to 100 K, and relaxed it. r²SCAN at 500 eV (PAW, Γ point, dipole correction) then relaxed it for up to 12 steps, towards 0.12 eV/Å. Atoms tagged 0 stayed where the potentials put them, and those tagged 2 moved as one body. The undoped stacks' and crystalline oxides' values were calculated beforehand in the DFT code, with the same PAW files. A threshold shift is the vacuum step of a blank, which is the same stack with a layer of HfO₂, less this stack's.", "check_against_measurements": "This method missed its check: for six elements, differences between mean shifts were 0.32 V off, where 0.25 was allowed and predicting no change gives 0.44. That supports a large change's direction, and not its size. The other quantities are unchecked. No measured shift was compared for Ba.", "limits": "There is no silicon channel, gate metal or fixed charge, and the layer was put at the interface by hand. The potentials have no explicit long-range electrostatics. PET-MAD's energies favour large dipoles more than r²SCAN's do, so it probably exaggerates differences between layers. The slab's free faces can set its gap. The melt's height is fixed by an assumed volume for each oxide, which the added thickness mostly repeats.", "note": "This is one small glass. Its step scatters from glass to glass by 0.6 to 1.2 V, depending on the layer, so only the mean of many is a prediction. A state's shares are as the DFT code divides it among the atoms, and another division would give other shares.", "zero_of_the_shifts": "The blank only adds HfO₂ to HfO₂, which should shift nothing, yet its vacuum step lies 0.26 ± 0.05 V from that of the stack with no layer, for an unknown cause. So the zero of these shifts is unsure by about that much, and those from the blank were mostly more negative than the measured ones.", "threshold_shift_of_all_cells_V": {"mean": -0.731, "standard_error": 0.082, "cells": 128, "mean_from_the_stack_with_no_layer": -0.466}, "r2SCAN": {"vacuum_step_hafnia_less_silica_eV": 0.356, "slab_gap_eV": 3.862, "highest_filled_state_shares": {"Si": 0.0, "O": 0.95, "Hf": 0.05, "Ba": 0.0, "Ta": 0.0}, "lowest_empty_state_shares": {"Si": 0.27, "O": 0.69, "Hf": 0.0, "Ba": 0.03, "Ta": 0.01}, "threshold_shift_V": -2.188, "largest_force_left_eV_per_angstrom": 0.056, "dopants": {"Ba": {"effective_coordination_number": 4.81, "oxygen_bond_angstrom": 2.676, "share_of_its_oxygens_on_Si": 0.59, "share_of_its_oxygens_on_Hf": 0.24}, "Ta": {"effective_coordination_number": 4.76, "oxygen_bond_angstrom": 1.939, "share_of_its_oxygens_on_Si": 0.17, "share_of_its_oxygens_on_Hf": 0.67}}, "Si_O_Si_bridges": 43, "oxygens_on_one_Si": 10, "O_O_bonds": 0}, "structure_from_the_learned_potentials": {"cell_angstrom": [10.5, 10.5, 30.0], "elements": "Si O O O O Si O Si O O O O O O O O Si O O O O Si Si O Si Si Si Si O O O O O O O O O Si O O O Si Si O O O Si O Si Si Si Si O O Si O O O O O O O Si Si O O Si Si O Si O O Hf O O O Hf O O Hf O Hf Hf Hf O O O Hf Hf Hf O O O O O O O O O O O Hf O Hf Hf O O O Hf Hf O Hf O Hf O O O O O Hf Hf O O O O O Hf O O O O Hf Hf O Hf O O O O O O O Hf Hf O O O Ba Ta Ta O Ba O O O O O Ta O O O Ba O Ta Ba O", "tags": "1111100110011010000000000111011101111111110010011001101101101011000000012121111111212112121212121221222211211111112122222122211122122111222212221111111111111111111111", "positions_angstrom": [[1.25, 0.746, 11.582], [5.865, 3.231, 10.487], [8.822, 9.629, 13.314], [9.825, 1.082, 14.77], [1.881, 7.58, 14.783], [8.188, 0.898, 6.942], [1.486, 5.811, 5.293], [1.718, 8.328, 13.354], [9.934, 8.998, 15.789], [5.612, 6.841, 7.29], [10.018, 4.666, 8.552], [8.539, 3.356, 10.242], [2.02, 4.584, 15.128], [2.063, 1.444, 7.913], [8.554, 8.975, 10.646], [3.98, 1.221, 5.964], [5.26, 0.381, 6.535], [0.76, 6.857, 7.608], [5.217, 0.581, 8.136], [10.128, 4.132, 6.046], [8.543, 2.496, 7.269], [6.962, 6.324, 8.088], [1.515, 7.2, 6.202], [6.756, 0.891, 6.13], [4.861, 9.972, 9.244], [9.969, 10.001, 14.495], [9.483, 2.117, 10.62], [3.873, 10.187, 12.273], [9.312, 0.175, 5.968], [1.362, 5.705, 10.024], [7.427, 4.918, 11.912], [3.063, 8.776, 12.545], [3.102, 7.544, 6.416], [0.175, 10.054, 11.558], [4.208, 10.462, 10.647], [0.913, 9.67, 13.829], [6.237, 9.345, 9.813], [3.068, 4.879, 13.864], [1.868, 0.434, 10.104], [10.155, 1.524, 9.244], [6.753, 5.473, 9.467], [9.015, 2.534, 14.939], [1.259, 4.335, 6.006], [4.125, 8.691, 8.551], [10.057, 5.209, 12.008], [7.865, 5.227, 7.223], [2.407, 1.551, 6.283], [8.272, 5.836, 14.084], [8.737, 4.846, 12.949], [0.943, 5.465, 8.429], [9.067, 4.085, 7.301], [7.718, 9.146, 9.246], [2.62, 0.831, 12.442], [0.387, 9.993, 7.832], [9.075, 10.027, 11.758], [2.233, 5.081, 12.416], [1.448, 0.438, 5.587], [8.539, 1.004, 11.355], [9.856, 3.503, 15.954], [7.754, 7.709, 8.521], [0.406, 2.163, 11.546], [8.077, 10.421, 8.287], [7.106, 4.189, 10.484], [0.99, 5.85, 11.663], [0.643, 8.482, 5.65], [5.111, 9.277, 6.211], [0.287, 9.986, 6.209], [4.492, 8.036, 7.094], [2.027, 2.975, 5.549], [0.948, 0.635, 8.833], [1.867, 4.512, 7.51], [0.966, 7.361, 12.267], [8.439, 9.716, 23.168], [6.148, 4.371, 18.978], [4.558, 9.71, 24.655], [7.426, 6.364, 17.284], [10.105, 0.964, 20.534], [7.587, 9.517, 17.318], [6.204, 1.004, 18.98], [2.208, 6.236, 19.36], [5.949, 9.766, 20.852], [4.848, 7.973, 20.593], [0.604, 0.955, 24.266], [2.17, 9.704, 19.219], [7.324, 0.968, 22.885], [8.687, 6.226, 20.99], [8.751, 7.92, 18.96], [5.855, 0.962, 24.279], [7.349, 6.168, 19.332], [3.196, 6.2, 23.174], [3.427, 9.792, 20.966], [1.749, 9.702, 24.693], [8.623, 4.396, 19.109], [4.558, 6.204, 24.656], [3.445, 6.169, 21.036], [1.75, 6.2, 24.693], [3.437, 1.082, 18.991], [7.003, 6.216, 24.707], [1.753, 2.701, 24.692], [0.726, 6.239, 20.762], [4.608, 4.46, 22.691], [0.606, 7.953, 24.27], [4.604, 0.958, 22.694], [0.605, 4.453, 24.269], [0.669, 4.73, 16.731], [3.261, 4.378, 19.172], [4.561, 2.712, 24.648], [1.968, 2.974, 17.247], [7.393, 2.7, 19.485], [10.055, 7.956, 20.495], [1.012, 1.003, 18.997], [4.82, 0.955, 20.558], [2.169, 6.328, 17.2], [10.037, 4.517, 20.52], [9.851, 0.967, 22.682], [5.976, 2.698, 20.918], [9.855, 7.961, 22.686], [4.608, 7.952, 22.696], [9.808, 9.716, 24.64], [5.855, 4.462, 24.281], [8.441, 6.216, 23.174], [3.413, 7.951, 19.18], [7.326, 7.964, 22.889], [7.004, 2.714, 24.701], [7.001, 9.714, 24.698], [8.713, 9.679, 20.993], [4.795, 4.433, 20.558], [7.182, 8.107, 15.203], [2.077, 0.953, 22.878], [9.809, 6.211, 24.647], [8.744, 2.733, 21.062], [8.439, 2.717, 23.17], [3.194, 9.704, 23.176], [8.694, 1.034, 19.145], [7.399, 9.751, 19.354], [0.787, 2.816, 20.592], [9.853, 4.464, 22.685], [2.082, 7.951, 22.884], [7.326, 4.469, 22.89], [2.078, 4.452, 22.879], [0.754, 4.658, 18.762], [9.812, 2.712, 24.642], [5.857, 7.96, 24.283], [3.194, 2.704, 23.171], [3.598, 3.311, 13.784], [7.528, 2.312, 15.454], [4.74, 2.851, 16.41], [3.602, 3.03, 10.986], [8.287, 7.912, 16.617], [2.211, 2.605, 19.233], [0.894, 7.941, 18.81], [6.257, 7.453, 13.0], [3.405, 2.644, 20.966], [6.25, 7.981, 19.154], [9.003, 3.308, 13.468], [5.917, 6.147, 20.807], [10.137, 6.613, 16.604], [1.235, 7.857, 16.596], [3.181, 0.88, 15.361], [4.31, 5.858, 14.002], [5.163, 10.2, 13.158], [5.837, 0.361, 15.747], [0.71, 9.67, 20.671], [3.136, 2.621, 15.647], [6.376, 4.694, 15.678], [2.092, 9.394, 17.146]]}, "structure_after_r2SCAN": {"cell_angstrom": [10.5, 10.5, 30.0], "elements": "Si O O O O Si O Si O O O O O O O O Si O O O O Si Si O Si Si Si Si O O O O O O O O O Si O O O Si Si O O O Si O Si Si Si Si O O Si O O O O O O O Si Si O O Si Si O Si O O Hf O O O Hf O O Hf O Hf Hf Hf O O O Hf Hf Hf O O O O O O O O O O O Hf O Hf Hf O O O Hf Hf O Hf O Hf O O O O O Hf Hf O O O O O Hf O O O O Hf Hf O Hf O O O O O O O Hf Hf O O O Ba Ta Ta O Ba O O O O O Ta O O O Ba O Ta Ba O", "tags": "1111100110011010000000000111011101111111110010011001101101101011000000012121111111212112121212121221222211211111112122222122211122122111222212221111111111111111111111", "positions_angstrom": [[1.255, 0.747, 11.563], [5.88, 3.256, 10.523], [8.853, 9.631, 13.248], [9.877, 1.119, 14.614], [1.882, 7.549, 14.618], [8.188, 0.898, 6.942], [1.486, 5.811, 5.293], [1.729, 8.346, 13.235], [9.967, 9.025, 15.668], [5.612, 6.841, 7.29], [10.018, 4.666, 8.552], [8.539, 3.361, 10.213], [2.033, 4.582, 14.93], [2.063, 1.444, 7.913], [8.552, 8.96, 10.62], [3.98, 1.221, 5.964], [5.26, 0.381, 6.535], [0.76, 6.857, 7.608], [5.217, 0.581, 8.136], [10.128, 4.132, 6.046], [8.543, 2.496, 7.269], [6.962, 6.324, 8.088], [1.515, 7.2, 6.202], [6.756, 0.891, 6.13], [4.861, 9.972, 9.244], [10.008, 10.034, 14.394], [9.487, 2.129, 10.608], [3.883, 10.219, 12.229], [9.312, 0.175, 5.968], [1.401, 5.711, 9.976], [7.489, 5.01, 11.849], [3.075, 8.805, 12.441], [3.102, 7.544, 6.416], [0.171, 10.062, 11.455], [4.216, 10.511, 10.61], [0.944, 9.703, 13.707], [6.232, 9.33, 9.805], [3.127, 4.906, 13.732], [1.885, 0.44, 10.085], [10.172, 1.557, 9.221], [6.734, 5.467, 9.445], [9.01, 2.53, 14.794], [1.259, 4.335, 6.006], [4.125, 8.691, 8.551], [10.123, 5.2, 11.952], [7.865, 5.227, 7.223], [2.407, 1.551, 6.283], [8.369, 5.854, 14.04], [8.79, 4.875, 12.887], [0.943, 5.465, 8.429], [9.067, 4.085, 7.301], [7.714, 9.146, 9.238], [2.64, 0.862, 12.392], [0.387, 9.993, 7.832], [9.084, 10.032, 11.702], [2.309, 5.146, 12.291], [1.448, 0.438, 5.587], [8.534, 1.0, 11.295], [9.85, 3.524, 15.766], [7.754, 7.709, 8.521], [0.409, 2.163, 11.53], [8.077, 10.421, 8.287], [7.121, 4.208, 10.483], [1.028, 5.882, 11.599], [0.643, 8.482, 5.65], [5.111, 9.277, 6.211], [0.287, 9.986, 6.209], [4.492, 8.036, 7.094], [2.027, 2.975, 5.549], [0.948, 0.635, 8.833], [1.867, 4.512, 7.51], [0.971, 7.413, 12.122], [8.373, 9.745, 22.894], [6.097, 4.4, 18.692], [4.492, 9.738, 24.38], [7.364, 6.393, 17.037], [10.047, 0.992, 20.268], [7.599, 9.544, 17.087], [6.148, 1.012, 18.698], [2.17, 6.26, 19.13], [5.896, 9.798, 20.589], [4.8, 8.002, 20.33], [0.538, 0.983, 23.991], [2.128, 9.757, 18.978], [7.258, 0.996, 22.611], [8.632, 6.248, 20.717], [8.714, 7.918, 18.69], [5.789, 0.991, 24.004], [7.297, 6.188, 19.08], [3.13, 6.229, 22.9], [3.376, 9.826, 20.693], [1.683, 9.731, 24.418], [8.58, 4.417, 18.825], [4.492, 6.232, 24.382], [3.403, 6.196, 20.77], [1.684, 6.228, 24.418], [3.378, 1.113, 18.73], [6.937, 6.244, 24.432], [1.687, 2.73, 24.418], [0.67, 6.269, 20.507], [4.542, 4.488, 22.416], [0.54, 7.982, 23.995], [4.538, 0.986, 22.419], [0.539, 4.481, 23.994], [0.663, 4.754, 16.525], [3.228, 4.412, 18.909], [4.495, 2.74, 24.373], [1.935, 2.984, 17.015], [7.341, 2.721, 19.203], [10.004, 7.98, 20.24], [0.954, 1.039, 18.75], [4.769, 0.98, 20.285], [2.161, 6.324, 16.983], [9.97, 4.543, 20.263], [9.785, 0.995, 22.407], [5.919, 2.723, 20.626], [9.789, 7.99, 22.411], [4.542, 7.981, 22.422], [9.742, 9.745, 24.365], [5.789, 4.491, 24.006], [8.375, 6.244, 22.9], [3.363, 7.977, 18.928], [7.26, 7.993, 22.614], [6.938, 2.742, 24.426], [6.935, 9.742, 24.423], [8.662, 9.699, 20.717], [4.75, 4.461, 20.286], [7.198, 8.173, 14.989], [2.011, 0.981, 22.603], [9.743, 6.239, 24.373], [8.679, 2.764, 20.778], [8.373, 2.745, 22.895], [3.128, 9.732, 22.901], [8.644, 1.059, 18.878], [7.351, 9.781, 19.102], [0.726, 2.844, 20.357], [9.787, 4.493, 22.41], [2.016, 7.98, 22.61], [7.26, 4.498, 22.616], [2.012, 4.48, 22.605], [0.727, 4.654, 18.545], [9.746, 2.741, 24.367], [5.791, 7.988, 24.009], [3.128, 2.733, 22.896], [3.653, 3.339, 13.599], [7.538, 2.272, 15.323], [4.72, 2.802, 16.224], [3.587, 3.018, 10.904], [8.283, 7.913, 16.412], [2.148, 2.643, 19.008], [0.853, 7.966, 18.547], [6.26, 7.465, 12.866], [3.344, 2.674, 20.694], [6.206, 8.009, 18.896], [8.97, 3.299, 13.316], [5.868, 6.169, 20.54], [10.119, 6.619, 16.413], [1.217, 7.88, 16.445], [3.137, 0.885, 15.118], [4.373, 5.874, 13.891], [5.2, 10.202, 13.069], [5.795, 0.34, 15.628], [0.654, 9.693, 20.404], [3.118, 2.617, 15.445], [6.353, 4.641, 15.551], [2.094, 9.433, 16.916]]}, "run_times": ["melt and quench of 2 cells with the learned potential PET-MAD, 64 runs (166 atoms): 1,967 to 9,373 s each on 4 vCPUs (AMD EPYC, Intel Xeon).", "r²SCAN relaxation, 128 runs (166 atoms): 128 to 1,095 s each on 16 vCPUs (AMD EPYC, Intel Xeon).", "HSE06 single point, 4 runs (166 atoms): 546 to 1,048 s each on 16 vCPUs (AMD EPYC, Intel Xeon)."]}